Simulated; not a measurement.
{"formula": "Ti2MoAu", "space_group": "P4/mmm", "property": "electric field gradients and quadrupole couplings", "method": {"name": "r²SCAN", "program": "dft", "known_error": "These runs use's own PAW data, which differ from the ground state's."}, "notes": ["The gradients are for atoms at rest. Vzz is the tensor's principal value of largest size. A coupling is the size of eQVzz/h, for the isotope's tabulated quadrupole moment Q (Stone, IAEA, INDC(NDS)-0833, 2021).", "Spin–orbit coupling is left out, which can move the gradients at and beside Au. In our tests it moved some heavy elements' by next to nothing, and Bi's in Bi₂Se₃ by over half."], "caution": "Some of these results are doubtful; see the notes after them.", "values": {"sites": {"Ti": {"Vzz_1e21_V_per_m2": 1.74, "asymmetry": 0.0, "isotope": "49Ti", "quadrupole_coupling_size_MHz": 10.4, "highest_NQR_line_MHz": 2.22}, "Mo": {"Vzz_1e21_V_per_m2": 9.25, "asymmetry": 0.0, "isotope": "95Mo", "quadrupole_coupling_size_MHz": 4.92, "highest_NQR_line_MHz": 1.48}, "Au": {"Vzz_1e21_V_per_m2": -27.6, "asymmetry": 0.0, "Vzz_axis": "along c (towards a neighbouring Mo)", "isotope": "197Au", "quadrupole_coupling_size_MHz": 365, "highest_NQR_line_MHz": 183}}}, "structure": {"cell": {"a": 3.228, "c": 6.231}, "sites": [["Ti", "2g", 0, 0, 0.2314], ["Mo", "1c", 0.5, 0.5, 0], ["Au", "1d", 0.5, 0.5, 0.5]], "relaxed_in": "r²SCAN", "starting_structure": "a calculated one from the Open Quantum Materials Database"}, "ground_state": {"method": "r²SCAN", "program": "dft", "energy_above_hull_meV_per_atom": 0, "magnetic_order": "none"}, "notes_on_the_results": {"notes": ["By Löwdin's projections in the DFT code, Au's d orbitals hold 9.56 electrons, and dxy + dx²−y² − (dxz + dyz)/2 − dz² is +0.05, with z along the axis of Vzz. These counts move charge from anions to cations, so they compare only between sites with like neighbours, and to about 0.03 electron. A positive imbalance makes Vzz more positive, but uneven p orbitals, which aren't counted, often outweigh it.", "The gradient at Au is less sure than the known error says. Those of linear gold(I) were 11 to 38% too small, and those of square-planar gold(III) up to 1.9 mm/s off, most of all where the measured one is near zero.", "At Ti and Mo, a coarser mesh of k-points may change the gradient by up to a quarter, or by 0.04 × 10²¹ V/m² where it is small."]}, "run_times": {"this_property": ["r²SCAN single point with electric field gradients (4 atoms, 15,000 k-points): 64 s on 4 vCPUs (Intel Xeon).", "r²SCAN single point with electric field gradients on a coarser k-mesh as a check (4 atoms, 5,832 k-points): 25 s on 4 vCPUs (Intel Xeon).", "r²SCAN single point (4 atoms, 3,150 k-points): 16 s on 4 vCPUs (AMD EPYC).", "Together these used 7.0 vCPU-minutes."]}}